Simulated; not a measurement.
{"series": "C (off-centre in a vacancy of Ni) paired with another guest in NiAl", "what_changes": "the other guest", "about": "These values are gathered from the members' own records, and the series may have further members that aren't given here. A pair of members is compared in the methods that have both. The methods disagree on it if two put it in opposite orders, each by more than any stated margin, and it's otherwise too close to tell if one is within that margin. Signs are counted likewise. A percentage is null where the mean size is within the margin. Agreement between methods doesn't show that they're right.", "quantities": [{"quantity": "the greatest binding energy among the forms calculated, positive where the two attract, in eV", "methods_and_checks": ["Plane-wave PAW DFT in VASP 6.6.1, at 0 K and with no zero-point energy, in one periodic supercell of the ideal crystal. The learned potential PET-MAD proposed starts, and r²SCAN relaxed them. PBEsol and RPBE are single points on those structures, scaled to each one's own volume, and might themselves prefer others. All three share r²SCAN's corrections for a denser k-mesh and for elastic images. Against five measured pairs of substitutional metals in Cu and Ag, r²SCAN's mean error is 0.03 eV (29%), and it missed our mark on their differences, so close members may be out of order. It binds six measured pairs with interstitial guests in Nb and Ta 8 to 80% too weakly, which met our mark for two interstitials, and missed it for an interstitial with a substitutional guest. Compounds haven't been checked. In three tests in Al and Cu, a larger cell moved r²SCAN's values by 0.001 to 0.08 eV (2 to 60%)."], "members": [{"member": "C (off-centre in a vacancy of Ni)", "note": "r²SCAN's are 1.39 Å apart. Its own record lists doubts.", "r²SCAN": 1.523, "PBEsol": 1.502, "RPBE": 1.4}, {"member": "Mn (in place of Al)", "note": "r²SCAN's are 1.90 Å apart. Its own record lists doubts.", "r²SCAN": 0.61, "PBEsol": 0.831, "RPBE": 0.682}, {"member": "O (off-centre in a vacancy of Ni)", "note": "r²SCAN's are 2.73 Å apart. Its own record lists doubts.", "r²SCAN": 1.37, "PBEsol": 1.206, "RPBE": 1.219}, {"member": "Ti (in place of Al)", "note": "r²SCAN's are 1.96 Å apart. Its own record lists doubts.", "r²SCAN": 0.895, "PBEsol": 0.852, "RPBE": 0.832}], "agreement": {"margin": 0.02, "all methods": {"on_each_member's_sign": {"agree": 4, "disagree": 0}, "on_each_pair's_order": {"agree": 6, "disagree": 0}}, "PBEsol against r²SCAN": {"on_each_member's_sign": {"agree": 4, "disagree": 0}, "on_each_pair's_order": {"agree": 6, "disagree": 0}, "mean_difference": -0.00175, "mean_absolute_difference_as_percent_of_the_mean_size": 10.2, "mean_absolute_difference_in_changes_between_members_as_percent_of_their_mean_size": 36.6}, "RPBE against r²SCAN": {"on_each_member's_sign": {"agree": 4, "disagree": 0}, "on_each_pair's_order": {"agree": 6, "disagree": 0}, "mean_difference": -0.0663, "mean_absolute_difference_as_percent_of_the_mean_size": 9.3, "mean_absolute_difference_in_changes_between_members_as_percent_of_their_mean_size": 22.7}}}, {"quantity": "the binding energy of the closest form calculated (r²SCAN's lowest of any within 0.15 Å of the least distance), positive where the two attract, in eV", "methods_and_checks": ["Plane-wave PAW DFT in VASP 6.6.1, at 0 K and with no zero-point energy, in one periodic supercell of the ideal crystal. The learned potential PET-MAD proposed starts, and r²SCAN relaxed them. PBEsol and RPBE are single points on those structures, scaled to each one's own volume, and might themselves prefer others. All three share r²SCAN's corrections for a denser k-mesh and for elastic images. Against five measured pairs of substitutional metals in Cu and Ag, r²SCAN's mean error is 0.03 eV (29%), and it missed our mark on their differences, so close members may be out of order. It binds six measured pairs with interstitial guests in Nb and Ta 8 to 80% too weakly, which met our mark for two interstitials, and missed it for an interstitial with a substitutional guest. Compounds haven't been checked. In three tests in Al and Cu, a larger cell moved r²SCAN's values by 0.001 to 0.08 eV (2 to 60%)."], "members": [{"member": "C (off-centre in a vacancy of Ni)", "note": "r²SCAN's are 1.39 Å apart. Its own record lists doubts.", "r²SCAN": 1.523, "PBEsol": 1.502, "RPBE": 1.4}, {"member": "Mn (in place of Al)", "note": "r²SCAN's are 1.90 Å apart. Its own record lists doubts.", "r²SCAN": 0.61, "PBEsol": 0.831, "RPBE": 0.682}, {"member": "O (off-centre in a vacancy of Ni)", "note": "r²SCAN's are 2.73 Å apart. Its own record lists doubts.", "r²SCAN": 1.37, "PBEsol": 1.206, "RPBE": 1.219}, {"member": "Ti (in place of Al)", "note": "r²SCAN's are 1.96 Å apart. Its own record lists doubts.", "r²SCAN": 0.895, "PBEsol": 0.852, "RPBE": 0.832}], "agreement": {"margin": 0.02, "all methods": {"on_each_member's_sign": {"agree": 4, "disagree": 0}, "on_each_pair's_order": {"agree": 6, "disagree": 0}}, "PBEsol against r²SCAN": {"on_each_member's_sign": {"agree": 4, "disagree": 0}, "on_each_pair's_order": {"agree": 6, "disagree": 0}, "mean_difference": -0.00175, "mean_absolute_difference_as_percent_of_the_mean_size": 10.2, "mean_absolute_difference_in_changes_between_members_as_percent_of_their_mean_size": 36.6}, "RPBE against r²SCAN": {"on_each_member's_sign": {"agree": 4, "disagree": 0}, "on_each_pair's_order": {"agree": 6, "disagree": 0}, "mean_difference": -0.0663, "mean_absolute_difference_as_percent_of_the_mean_size": 9.3, "mean_absolute_difference_in_changes_between_members_as_percent_of_their_mean_size": 22.7}}}]}